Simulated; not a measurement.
{"formula": "Mg8PdBi2", "space_group": "C2/m", "property": "optical response and colour of a metal", "method": {"name": "r²SCAN", "program": "dft", "known_error": "In our tests on 21 metals, its reflectance near 633 nm missed the measured one by 4 percentage points in the median, but by 19 to 28 in copper, TiN and AuAl₂, and in an earlier test by 38 in VN."}, "notes": ["The spectrum is that of independent particles, without local fields or spin–orbit coupling. The free electrons' damping isn't calculated, but taken as 0.1 eV. The transitions between bands are smeared by 0.1 eV, and their lifetimes, which would smooth peaks and dips, are left out.", "A reflectance is a flat surface's at normal incidence, and the colour is that of its mirror reflection in daylight. They and ε are means over polarisations. The film is free-standing and has that mean ε, and the sunlight is AM1.5G. The sphere is far smaller than the wavelength, and a value for a range is a mean over photon energy. The dip is the lowest clear local minimum from 390 to 750 nm, and its place is only rough.", "The lowest plasmon is taken as the first energy at which ε₁ rises through zero with an ε₂ under 2, or under 5 if that zero is sharp. The strongest peak of energy loss can lie far higher. Over 8 eV ε₁ often grazes zero, so the plasmon can be many eV wide, and another zero could have counted. Its energy hasn't been tested against measurement."], "values": {"unscreened_plasma_energy_of_free_electrons_eV": 3.81, "least_unscreened_plasma_energy_over_polarisations_eV": 2.78, "polarisation_of_plasmon_and_onset": "in the direction in which the crystal conducts best", "lowest_plasmon_eV": 11.95, "interband_onset_eV": null, "reflectance_percent": {"450 nm": 63, "550 nm": 58, "633 nm": 55, "650 nm": 55}, "permittivity_at_633_nm": {"ε1": -0.51, "ε2": 20}, "dip_in_reflectance": {"wavelength_nm": 630, "reflectance_percent": 55}, "interband_ε2": {"0.5 eV": 52, "0.75 eV": 43, "1 eV": 34, "1.25 eV": 26, "1.5 eV": 24, "2 eV": 20, "3 eV": 12, "5 eV": 3.5}, "plasmonic_quality_−ε1/ε2_at_633_nm": 0.03, "colour_CIELAB": {"L*": 81, "a*": -1, "b*": -4, "C*": 4}, "sunlight_absorbed_by_an_opaque_piece_percent": 39, "daylight_through_a_10_nm_film_percent": 20, "width_of_hyperbolic_range_eV": 0.0, "absorption_of_a_small_sphere_in_water_um2_per_um3": {"400 to 700 nm": 15, "700 to 1350 nm": 5.5}, "mean_interband_ε2_from_800_to_2500_nm": 35}, "structure": {"cell": {"a": 20.761, "b": 4.427, "c": 5.883, "beta": 96.04}, "sites": [["Mg", "4i", 0.0708, 0, 0.6455], ["Mg", "4i", 0.1326, 0, 0.1488], ["Mg", "4i", 0.2382, 0, 0.8021], ["Mg", "4i", 0.47, 0, 0.7619], ["Pd", "2a", 0, 0, 0], ["Bi", "4i", 0.34, 0, 0.4806]], "relaxed_in": "r²SCAN", "starting_structure": "a calculated one from the Alexandria database"}, "ground_state": {"method": "r²SCAN", "program": "dft", "energy_above_hull_meV_per_atom": 100, "magnetic_order": "none"}, "notes_on_the_results": {"notes": ["The free electrons' plasma energy is 3.81 eV (4.3 at 34° from c, 4.2 along b and 2.8 at 28° from a). The plasmon is given for light polarised in the direction in which the crystal conducts best. With the transitions between bands, the lowest plasmon lies at 11.95 eV, where that polarisation's ε₁ rises through zero and ε₂, with the free electrons' part, is 0.39.", "For light polarised in the direction in which the crystal conducts best, the ε₂ of the transitions between bands is already over 1 at 0.3 eV, the lowest energy that is looked at, so no onset is given. A clear window, in which it stays under 1 just above the plasmon, is looked for only where the plasmon lies under 5 eV.", "At 633 nm, by axis, ε is −4.4 + 21i at 34° from a, 0.90 + 22i at 28° from c and 2.0 + 19i along b. Depending on the polarisation, the reflectance runs from 51 to 59%, a contrast of 8 points.", "The absorption of a small sphere of it in water has no strong, clear peak between 0.5 and 5 eV, but rises to 141 μm² per μm³ by 5 eV. The sphere's plasmon needs ε₁ near −3.5 and a small ε₂.", "From 0.48 eV to 1.45 eV, ε₁ is negative for one polarisation and positive for another, and that is the widest of several such stretches. But to count as hyperbolic it has to be larger in size than ε₂ in both, and no such range is 0.05 eV wide. Within that stretch it comes nearest at 0.60 eV, where ε is −38 + 76i at 37° from c and 11 + 50i at 30° from a."]}, "run_times": {"this_property": ["r²SCAN single point with independent-particle optics (11 atoms, 240 k-points, 120-point k-mesh for the optics, 145 bands, k·p interpolation between the k-points): 59 s on 16 vCPUs (AMD EPYC)."]}}